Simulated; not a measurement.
{"series": "A radical breaks one of a surface atom's bonds (the etchant: F; the surface: Si(100)-(2×1), with one F on each dimer atom; the site: 1; the bond: to *SiF (a dimer bond); the atom's end groups: F; the atom's bonds to the solid: 3; the atom that the radical attacks: the reacting one)", "what_changes": "the reacting element", "about": "These values are gathered from the members' own records, and the series may have further members that aren't given here. A pair of members is compared in the methods that have both. The methods disagree on it if two put it in opposite orders, each by more than any stated margin, and it's otherwise too close to tell if one is within that margin. Signs are counted likewise. A percentage is null where the mean size is within the margin. Agreement between methods doesn't show that they're right.", "quantities": [{"quantity": "the largest rise on the whole way from the reactants to the products, any desorption included, in eV"}, {"quantity": "the reaction energy, in eV", "methods_and_checks": [{"for": ["C", "Sn"], "about": "Plane-wave PAW DFT on slabs in the DFT code, with no zero-point terms. A learned potential proposed the structures, r²SCAN+rVV10 converged them, and any other method is a single point on those. For five abstractions of H from silanes and germane by H or Br atoms in the gas, whose measured activation energies are 0.03 to 0.22 eV, r²SCAN+rVV10 and HSE06-D3(BJ) gave no barrier, and CCSD(T) on r²SCAN+rVV10's paths was 67% too low, so all missed our mark. The highest step of one atom's removal didn't predict the measured activation energies of eight whole etches of Si and SiO₂, and missed our mark. Three of those, all by halogens or their atoms, had a stage for which no path to a stable product was found, and the other five were off by 0.8 eV on average (about 80%). RPBE has no dispersion term, so can put a state that dispersion binds, as it does a large adsorbed molecule, far too high. The methods' agreement is therefore also counted without it."}, {"for": ["Ge", "Si"], "about": "Plane-wave PAW DFT on slabs in the DFT code, with no zero-point terms. A learned potential proposed the structures, r²SCAN+rVV10 converged them, and any other method is a single point on those. For five abstractions of H from silanes and germane by H or Br atoms in the gas, whose measured activation energies are 0.03 to 0.22 eV, r²SCAN+rVV10 and HSE06-D3(BJ) gave no barrier, and CCSD(T) on r²SCAN+rVV10's paths was 67% too low, so all missed our mark. The highest step of one atom's removal didn't predict the measured activation energies of eight whole etches of Si and SiO₂, and missed our mark. Three of those, all by halogens or their atoms, had a stage for which no path to a stable product was found, and the other five were off by 0.8 eV on average (about 80%). RPBE has no dispersion term, so can put a state that dispersion binds, as it does a large adsorbed molecule, far too high. The methods' agreement is therefore also counted without it. A value “on a cluster” is a hybrid's on the slab, corrected to the named method on a cluster that is cut from it, and so isn't independent of that hybrid's."}], "agreement": {"margin": 0.03, "all methods but RPBE and ωB97M-V on a cluster and CCSD(T) on a cluster": {"on_each_pair's_order": {"agree": 3, "disagree": 0}}, "all methods": {"on_each_pair's_order": {"agree": 3, "disagree": 0}}, "HSE06-D3(BJ) against r²SCAN+rVV10": {"on_each_pair's_order": {"agree": 3, "disagree": 0}, "mean_difference": 0.213, "mean_absolute_difference_as_percent_of_the_mean_size": 6.4}, "rev-vdW-DF2 against r²SCAN+rVV10": {"on_each_pair's_order": {"agree": 3, "disagree": 0}, "mean_difference": -0.11, "mean_absolute_difference_as_percent_of_the_mean_size": 3.3}, "RPBE against r²SCAN+rVV10": {"on_each_pair's_order": {"agree": 3, "disagree": 0}, "mean_difference": 0.45, "mean_absolute_difference_as_percent_of_the_mean_size": 13.6}, "ωB97M-V on a cluster against r²SCAN+rVV10": {"on_each_pair's_order": {"agree": 1, "disagree": 0}, "mean_difference": 0.15, "mean_absolute_difference_as_percent_of_the_mean_size": 4.1}}}]}